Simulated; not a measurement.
{"formula": "HfZr4Ru", "space_group": "C2/m", "property": "Mössbauer parameters", "of": {"nucleus": "99Ru"}, "method": {"name": "r²SCAN", "program": "dft", "known_error": "In our tests its isomer shifts missed 11 measured ones by 0.06 mm/s on average, of a range of 1.9."}, "notes": ["The parameters are for atoms at rest. Velocities are for the γ ray of 89.4 keV. The coupling is eQVzz, for the excited level's tabulated quadrupole moment Q of +231 mb (Stone, IAEA, INDC(NDS)-0833, 2021).", "The isomer shift is against Ru metal, from the density at the nucleus by a straight line that is fitted to the measured shifts of 11 sites. Four of those are complex ions, which we calculated in salts of our own choice. We haven't compared this nucleus's calculated couplings with measured ones.", "Spin–orbit coupling is left out, which can move the gradients at and beside Hf. In our tests it moved some heavy elements' by next to nothing, and Bi's in Bi₂Se₃ by over half."], "values": {"sites": {"Ru": {"isomer_shift_mm_per_s": 0.02, "quadrupole_coupling_mm_per_s": 0.48, "Vzz_1e21_V_per_m2": 6.14, "asymmetry": 0.08, "Vzz_axis": "towards a neighbouring Zr"}}}, "structure": {"cell": {"a": 10.378, "b": 4.872, "c": 5.991, "beta": 124.19}, "sites": [["Hf", "2a", 0, 0, 0], ["Zr", "4i", 0.2937, 0, 0.6516], ["Zr", "4i", 0.3515, 0, 0.1905], ["Ru", "2c", 0, 0, 0.5]], "relaxed_in": "r²SCAN", "starting_structure": "a calculated one from the Alexandria database"}, "ground_state": {"method": "r²SCAN", "program": "dft", "energy_above_hull_meV_per_atom": 77, "magnetic_order": "none"}, "notes_on_the_results": {"notes": ["By Löwdin's projections, Ru's d orbitals hold 7.41 electrons, and dxy + dx²−y² − (dxz + dyz)/2 − dz² is +0.01, with z along the axis of Vzz. These counts move charge from anions to cations, so they compare only between sites with like neighbours, and to about 0.03 electron. A positive imbalance makes Vzz more positive, but uneven p orbitals, which aren't counted, often outweigh it."]}, "run_times": {"this_property": ["r²SCAN single point with electric field gradients, 2 runs (6 atoms): 17 s (1,617 k-points) and 28 s (3,200 k-points) on 16 vCPUs (AMD EPYC).", "r²SCAN single point (6 atoms, 700 k-points): 33 s on 4 vCPUs (AMD EPYC).", "Together these used 14 vCPU-minutes."]}}